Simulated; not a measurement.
{"formula": "FePd5Pt2", "space_group": "Pbam", "property": "plasma frequency and Fermi velocity", "method": {"name": "r²SCAN", "program": "The DFT code and BoltzTraP2 26.3.1", "known_error": "In our tests on 28 metals, its plasma frequencies missed the measured ones by 13% in the median and were mostly too high, most of all in the magnets Fe and FeSn, at 1.7 and 2.6 times the measured."}, "notes": ["BoltzTraP2 interpolated the bands from 7225 irreducible k-points. The sums over the Fermi surface are at 300 K, without spin–orbit coupling. The plasma frequency is Drude's, unscreened. All electrons are taken to have one mean free path λ, which isn't calculated. Correlations that make electrons heavier are left out.", "These are the figures of the magnetic order that is given, and can change much with that order.", "The remaining notes are on the crystal's structure and ground state.", "r²SCAN puts the magnetic metals Cr, Fe and Co too low in energy beside many of their compounds, so one that has been made can seem unstable, most of all where that element is among its competing phases.", "r²SCAN can give a metal moments that are too large, or that the real one lacks, and can choose the wrong order."], "structure": {"cell": {"a": 5.502, "b": 11.033, "c": 3.887}, "sites": [["Fe", "2a", 0, 0, 0], ["Pd", "2c", 0, 0.5, 0], ["Pd", "4g", -0.0045, 0.2449, 0], ["Pd", "4h", 0.2528, 0.8757, 0.5], ["Pt", "4h", 0.2406, 0.1205, 0.5]], "relaxed_in": "r²SCAN", "starting_structure": "a calculated one from the Alexandria database"}, "values": {"plasma_frequency_eV": 4.77, "rms_fermi_velocity_1e5_m_per_s": 3.81, "resistivity_times_mean_free_path_1e-16_ohm_m2": 10.7, "lowest_plasma_frequency_eV": 4.44, "highest_plasma_frequency_eV": 5.17, "resistivity_times_mean_free_path_along_best_axis_1e-16_ohm_m2": 8.92, "resistivity_times_mean_free_path_along_worst_axis_1e-16_ohm_m2": 13.2, "spin_polarisation_of_current_percent": 48}, "ground_state": {"method": "r²SCAN", "program": "dft", "energy_above_hull_meV_per_atom": 8, "magnetic_order": "ferromagnetic"}, "notes_on_the_results": {"notes": ["The plasma frequency is 5.17 eV along a, 4.67 along c and 4.44 along b, with a root mean square of 4.77.", "The resistivity times λ is 8.92 × 10⁻¹⁶ Ω m² along a, 10.9 along c and 13.2 along b, with a harmonic mean of 10.7.", "The mean plasma frequency is 4.10 eV for the majority spin and 2.44 eV for the minority spin, which add in squares. In these sums the two spins have 0.32 and 0.57 states per eV and atom, with root-mean-square velocities of 5.47 and 2.44 × 10⁵ m/s. With one relaxation time, the current's spin polarisation is 48%, in favour of the majority spin."]}, "run_times": {"this_property": ["r²SCAN single point with band energies, 59 runs (16 atoms, 378 k-points, spin-polarised): from 38 s (bands at 160 k-points) to 2.5 min (bands at 249 k-points) on 16 vCPUs, summing to 91 min.", "BoltzTraP2, band interpolation and Boltzmann transport, 5 runs (16 atoms, 30 bands): from 21 s (64 irreducible k-points) to 63 s (2,652 irreducible k-points) on 4 vCPUs (AMD EPYC), summing to 2.7 min.", "BoltzTraP2, band interpolation and Boltzmann transport (16 atoms, 30 bands, 7,225 irreducible k-points): 3.3 min on 32 vCPUs (Intel Xeon).", "Together these used 26 vCPU-hours."]}}